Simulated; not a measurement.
{"formula": "Ba(AsF6)F", "space_group": "P-1", "property": "point defect", "of": {"defect": "interstitial F"}, "method": {"name": "r²SCAN supercell at one k-point, searched from several starting structures in PBEsol, relaxed in VASP, given its energies by single points in our DFT code, corrected for its size, and set against HSE06's band edges", "program": "VASP 6.6.1 for the supercells' structures, with our DFT code for their energies, our DFT code for the band edges and the permittivity, and pydefect 0.10.1 for the correction", "known_error": "This sort of defect wasn't checked systematically, but donors' levels deeper than 0.1 eV were 0.4 eV from measured ones on average, and anion vacancies' 0.6 eV; formation energies were 0.5 eV off for Schottky and Frenkel pairs, nearly all in halides, and a like calculation of neutral oxygen vacancies was 0.8 eV off. All those tests but the oxygen vacancies' had VASP's energies for the supercells, and not our DFT code's. The cells weren't relaxed again in our DFT code, which would usually change the energies only slightly. A capture's relaxation and emission peak are more sensitive to that."}, "notes": ["Charges from +1 to −1 were calculated, in a supercell of 90 atoms whose images lie 10.9 Å apart. There, at one mean-value k-point, away from Γ, VASP relaxed ten defect structures with PBEsol, and then, with r²SCAN, the best at each charge that the defect held. A relaxation stops, often at its first step in the second functional, once it is predicted to gain under 4 meV more in the first or 8 meV in the second, and that gain is counted. One that runs out of steps may have up to 50 meV left. The size correction (after Kumagai and Oba) uses a static permittivity of 6.8 to 8.1 by axis.", "The remaining notes are on the crystal's structure and ground state.", "The gap of a halide in r²SCAN is typically 25 to 35% too narrow, by our tests."], "caution": "Some of these results are doubtful; see the notes after them.", "structure": {"cell": {"a": 4.75, "b": 7.469, "c": 7.633, "alpha": 106.83, "beta": 102.17, "gamma": 90.23}, "sites": [["Ba", "2i", 0.1691, 0.3368, 0.2783], ["As", "2i", 0.3543, 0.1872, 0.7902], ["F", "2i", 0.0882, 0.0642, 0.846], ["F", "2i", 0.1305, 0.1816, 0.5783], ["F", "2i", 0.212, 0.3956, 0.9007], ["F", "2i", 0.2851, 0.5809, 0.5994], ["F", "2i", 0.3776, 0.6884, 0.2565], ["F", "2i", 0.4258, 0.7995, 0.9905], ["F", "2i", 0.4899, 0.977, 0.6895]], "relaxed_in": "r²SCAN", "starting_structure": "a guess, made by putting other elements into another crystal's structure, and relaxing or resizing it with learned potentials"}, "values": {"host_band_gap_eV": 6.39, "stable_charges": [1, 0, -1], "transition_levels": [{"charges": "+1/0", "above_valence_band_eV": 1.34, "below_conduction_band_eV": 5.05}, {"charges": "0/-1", "above_valence_band_eV": 2.21, "below_conduction_band_eV": 4.18}], "formation_energy_with_fermi_level_at_valence_band_top_eV": {"+1": 0.81, "0": 2.15, "-1": 4.36}, "formation_energy_with_fermi_level_in_mid_gap_eV": 1.16, "growth_for_these_energies": {"favours_the_defect": "most", "chemical_potentials_from_elements_at_0_K_eV": {"F": -1.09}, "in_equilibrium_with": ["F₂ gas at 1000 K and 1 bar"]}, "opposite_growth": {"chemical_potentials_from_elements_at_0_K_eV": {"F": -2.73}, "in_equilibrium_with": ["solid BaAsF₅ (structure by analogy)"], "adds_to_formation_energy_eV": 1.64}, "unpaired_electrons": {"+1": 0, "0": 1, "-1": 0}, "capture_of_a_carrier": {"charge_before": 0, "captures": "electron", "zero_phonon_line_eV": 4.18, "relaxation_energy_eV": 2.02, "mean_phonon_energy_meV": 48, "huang_rhys_factor": 41.8, "classical_barrier_to_nonradiative_capture_eV": 0.58, "emission_peak_if_radiative_eV": 2.16, "emission_width_at_300_K_eV": 0.86}}, "ground_state": {"method": "r²SCAN", "program": "our DFT code", "energy_above_hull_meV_per_atom": 0, "magnetic_order": "none"}, "notes_on_the_results": {"notes": ["Aligned by the mean electrostatic potential, HSE06's valence-band top lies 0.99 eV below r²SCAN's, and its conduction-band bottom 0.62 eV above r²SCAN's, whose gap is 4.77 eV with the supercell's settings. Unless it is said below, a deep level stays put while those edges move, so its depth changes by that edge's shift.", "The formation energies and levels are from single points in our DFT code with r²SCAN, at the same k-point, on the structures that VASP relaxed: the perfect cell's and the defect's at charges of +1, 0 and −1. The elements' energies are our DFT code's too, as the chemical potentials are. The structures, the spins, the orbitals that decide which states count and the relaxation that follows a capture are VASP's. So are r²SCAN's own gap and band edges above, and the energy by which the perfect crystal traps a carrier, which therefore compares only roughly with the energies here.", "At a charge of −1, it has 5 F at 2.36 to 2.81 Å and 2 Ba at 2.52 Å, and 2 F atoms have moved 0.9 to 1.0 Å away from it. At a charge of 0, with one unpaired electron and 71% of the atoms' spin on one F, it has 2 F at 2.03 Å. At a charge of +1, it has 2 F at 1.70 Å.", "From its element at 0 K, whatever else that would form, it costs 1.09 eV less.", "At a charge of 0 the defect can capture an electron from the conduction-band bottom, which frees 4.18 eV. The atoms then move, by 8.0 amu^½ Å in mass-weighted distance, and give 2.02 eV to phonons, so the emission peaks at 2.16 eV. Of that relaxation, 0.57 eV is the correction for the cell's size, mostly for the ions' polarisation beyond it. The motion and its forces are only those within the cell. By the forces that set off that motion, the phonons' mean energy is 48 meV, and so the Huang–Rhys factor is 42. That makes the band 0.73 eV wide at half its height in the cold, and 0.86 eV at 300 K. The two states' parabolas cross 0.58 eV up, which is the classical barrier to capture without light. Any error in HSE06's gap passes into these energies. Stiff modes rule the phonons' mean energy, so the Huang–Rhys factor is a lower bound. The electron is taken from its band's edge, though by this method it first traps itself in this crystal, by 2.05 eV, which would lower the zero-phonon line by as much. In our tests in GaN, this method's emission peaks were 0.15 to 0.9 eV too low.", "F₂ is taken as no richer than at 1000 K and 1 bar, and all else is at 0 K. With the Fermi level less than 2.03 eV below the conduction-band bottom its energy is below zero, so it would form until it had pushed the Fermi level back.", "By this method, the last hole at a charge of +1 is bound hardly more deeply, if at all, than one that traps itself in the perfect crystal, which gains 1.82 eV with its self-interaction avoided. So it may belong or pass to the host, and that charge may not be stable. Each charge's spin was chosen at a k-point that splits degenerate levels, and in PBEsol unless another came close there, so a higher one may be the true one. Only its likeliest places were calculated, so a lower one may have been missed. Only the nearest neighbours are listed, so longer bonds may be left out. HSE06 often makes so wide a gap too narrow, by a few tenths of an eV or, in the widest, by over 2 eV, so levels may lie further from one edge or both than is given, and one just inside the true gap may be missed. The edges' error also passes into the formation energies of charged states, and of those with a shallow or localised carrier."]}, "run_times": {"this_property": ["Our DFT code, r²SCAN single point (18 atoms, 45 k-points): 18 s on 4 vCPUs (AMD EPYC).", "Our DFT code, HSE06 single point with band energies (18 atoms, 24 k-points, bands at 3 k-points): 83 s on 16 vCPUs (AMD EPYC).", "Our DFT code, r²SCAN single point with band energies (18 atoms, 72 k-points, bands at 4 k-points): 8 s on 16 vCPUs (AMD EPYC).", "Our DFT code, r²SCAN DFPT Γ-point phonons, permittivity and Born charges with their ground state (18 atoms, 45 k-points, further k-points of its own for the field's response): 59 s on 16 vCPUs (AMD EPYC).", "pydefect, finite-size charge corrections, 12 runs: 2 to 3 s each on 4 vCPUs (AMD EPYC), summing to 30 s.", "Our DFT code, r²SCAN single point, 4 runs (1 k-point): from 22 s (90 atoms) to 78 s (91 atoms, spin-polarised) on 4 vCPUs (Intel Xeon), summing to 3.1 min.", "Its runs, timed or not, include those on the perfect crystal, and any on an element, but not those behind its hull of competing phases."]}}